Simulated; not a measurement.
{"formula": "Hf2Pd4ZnAl", "space_group": "P-3m1", "property": "electric field gradients and quadrupole couplings", "method": {"name": "r²SCAN", "program": "our DFT code", "known_error": "In our tests on 74 crystals, 83 quadrupole couplings of various elements lay typically 10% from the measured ones, and within 25% four times in five, though small ones can be far off."}, "notes": ["The gradients are for atoms at rest. Vzz is the tensor's principal value of largest size. A coupling is the size of eQVzz/h, for the isotope's tabulated quadrupole moment Q (Stone, IAEA, INDC(NDS)-0833, 2021). A site's number counts its element's sites in the structure's order.", "Spin–orbit coupling is left out, which can move the gradients at and beside Hf. In our tests it moved some heavy elements' by next to nothing, and Bi's in Bi₂Se₃ by over half."], "caution": "Some of these results are doubtful; see the notes after them.", "values": {"sites": {"Hf": {"Vzz_1e21_V_per_m2": -16.8, "asymmetry": 0.0, "isotope": "177Hf", "quadrupole_coupling_size_MHz": 1367, "highest_NQR_line_MHz": 293}, "Pd1": {"Vzz_1e21_V_per_m2": -4.96, "asymmetry": 0.0, "isotope": "105Pd", "quadrupole_coupling_size_MHz": 79.1, "highest_NQR_line_MHz": 23.7}, "Pd2": {"Vzz_1e21_V_per_m2": -7.16, "asymmetry": 0.0, "isotope": "105Pd", "quadrupole_coupling_size_MHz": 114, "highest_NQR_line_MHz": 34.3}, "Zn": {"Vzz_1e21_V_per_m2": 6.78, "asymmetry": 0.0, "isotope": "67Zn", "quadrupole_coupling_size_MHz": 20.0, "highest_NQR_line_MHz": 6.0}, "Al": {"Vzz_1e21_V_per_m2": 3.9, "asymmetry": 0.0, "Vzz_axis": "along c", "isotope": "27Al", "quadrupole_coupling_size_MHz": 13.8, "highest_NQR_line_MHz": 4.15}}}, "structure": {"cell": {"a": 4.261, "c": 8.531}, "sites": [["Hf", "2d", "1/3", "2/3", 0.2481], ["Pd", "2d", "1/3", "2/3", 0.5863], ["Pd", "2d", "1/3", "2/3", 0.9116], ["Zn", "1a", 0, 0, 0], ["Al", "1b", 0, 0, 0.5]], "relaxed_in": "r²SCAN", "starting_structure": "a calculated one from the Open Quantum Materials Database"}, "ground_state": {"method": "r²SCAN", "program": "our DFT code", "energy_above_hull_meV_per_atom": 33, "magnetic_order": "none"}, "notes_on_the_results": {"notes": ["By Löwdin's projections, Al's p orbital along the axis of Vzz holds 0.73 electrons, and the two across it 0.89 each on average. These counts move charge from anions to cations, so they compare only between sites with like neighbours, and to about 0.03 electron. In our tests an imbalance of under 0.2 electron followed the gradient poorly.", "The gradient at Pd1 and Pd2 is what is left of large parts that cancel. In our repeats of gradients over 0.3 × 10²¹ V/m² that passed our other checks, our DFT code's and VASP's sizes differed by over a quarter at 3 of 36 sites of Pd and 12 of 55 of Pt.", "At Hf, Pd1, Pd2 and Zn, a coarser mesh of k-points may change the gradient by up to a quarter, or by 0.04 × 10²¹ V/m² where it is small."]}, "run_times": {"this_property": ["Our DFT code, r²SCAN single point with electric field gradients, 2 runs (8 atoms): 12 s (1,800 k-points) and 22 s (3,630 k-points) on 16 vCPUs (AMD EPYC).", "Our DFT code, r²SCAN single point (8 atoms, 882 k-points): 35 s on 4 vCPUs (AMD EPYC).", "Together these used 11 vCPU-minutes."]}}